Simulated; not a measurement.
{"formula": "NiCoTe4", "space_group": "P2/m", "property": "relaxed structure and formation energy", "method": {"name": "r²SCAN+rVV10", "program": "dft", "known_error": "On layered crystals in our tests, it missed measured formation enthalpies by 0.08 eV per atom and volumes by 1.9% on average. Its competing phases and elements may have used one too. Put on one zero, their energies agreed within 0.13 meV per atom in nine of ten, but about one magnetic run in fifty ended in another state."}, "notes": ["A learned potential took the relaxation's first steps, and DFT finished it. No distortion of lower symmetry was looked for, except any that an order of spins or orbitals brings, so the crystal may be unstable against one.", "The values with spin–orbit coupling rest on a further run, with no atom moved. All the others leave it out.", "The hull is built from a list of measured and predicted phases of these elements, in the same method. Most of those were relaxed by a learned potential and then loosely by DFT, which in a few left the potential's cell as it was.", "In our tests the cohesive energies of 22 transition metals missed by 0.4 eV per atom on average, and a compound carries its elements' errors in proportion.", "The states at the Fermi level are averaged over about 0.1 eV.", "A label such as Te1 counts that element's sites, in the structure's order.", "The formation energy is relative to ferromagnetic fcc Ni, ferromagnetic fcc Co (lower in r²SCAN+rVV10 than its usual form) and trigonal Te.", "The relaxed crystal is itself among the listed phases, one from the Materials Project."], "structure": {"cell": {"a": 5.396, "b": 3.811, "c": 6.614, "beta": 90.61}, "sites": [["Ni", "1a", 0, 0, 0], ["Co", "1f", 0, 0.5, 0.5], ["Te", "2m", 0.243, 0, 0.3412], ["Te", "2n", 0.2353, 0.5, 0.8316]], "relaxed_in": "r²SCAN+rVV10", "before_relaxation": {"source": "a calculated one from the Materials Project", "space_group": "P2/m", "cell": {"a": 5.539, "b": 3.817, "c": 6.637, "beta": 90.51}, "sites": [["Ni", "1a", 0, 0, 0], ["Co", "1f", 0, 0.5, 0.5], ["Te", "2m", 0.2368, 0, 0.34], ["Te", "2n", 0.2288, 0.5, 0.8301]]}}, "values": {"formation_energy_eV_per_atom": -0.223, "energy_above_hull_meV_per_atom": 0, "cohesive_energy_eV_per_atom": 3.54, "band_gap_eV": 0.0, "states_at_fermi_level_per_eV_per_atom": 0.35, "unenhanced_sommerfeld_coefficient_mJ_per_K2_per_mol_of_atoms": 0.83, "density_g_per_cm3": 7.67, "volume_Å3_per_atom": 22.67, "magnetic_order": "none", "formation_energy_with_spin_orbit_eV_per_atom": -0.223, "band_gap_with_spin_orbit_eV": 0.0, "states_at_fermi_level_with_spin_orbit_per_eV_per_atom": 0.32, "dimensions_of_bonding": 2, "is_polar": false, "nearest_neighbours_Å": {"Co–Te": 2.52, "Ni–Te": 2.55}, "neighbours": {"Ni": "6 Te (4 at 2.55 and 2 at 2.60 Å) [NiTe₆ octahedron, angles 83 to 97°]", "Co": "6 Te (2 at 2.52 and 4 at 2.55 Å) [CoTe₆ octahedron, angles 83 to 97°]", "Te1": "2 Co at 2.55 Å and 1 Ni at 2.60 Å", "Te2": "1 Co at 2.52 Å and 2 Ni at 2.55 Å"}, "shortest_distances_of_other_pairs_Å": {"Ni–Ni": 3.81, "Co–Co": 3.81, "Ni–Co": 3.82}, "lowest_mixture_of_other_formulas": [{"formula": "Ni3CoTe8", "space_group": "C2/m", "share_of_atoms": 0.667, "formation_energy_eV_per_atom": -0.235, "structure_is_from": "Alexandria"}, {"formula": "CoTe2", "space_group": "Pnnm", "share_of_atoms": 0.333, "formation_energy_eV_per_atom": -0.192, "structure_is_from": "the Materials Project"}], "energy_above_that_mixture_meV_per_atom": -3}, "notes_on_the_results": {"notes": ["Through its 6 Te, Ni shares edges with 2 Ni and 4 Co. Through its 6 Te, Co shares edges with 4 Ni and 2 Co.", "The strongest bonds, judged by their lengths, form layers, and the shortest contact between those is Te–Te at 3.46 Å.", "Only estimates put some other structures of this formula higher, so one may still be lower. They rest partly on a stored DFT result in the DFT code's r²SCAN, shifted by a fit to the scale of the DFT code's r²SCAN+rVV10, and partly on a structure that a learned potential relaxed, and DFT didn't. The nearest are in space groups C2/m and P2_1/c, and are estimated to lie about 10 and 40 meV per atom higher.", "No lower state came from starting with parallel or opposed spins."]}, "run_times": {"relaxation_and_ground_state": ["r²SCAN+rVV10 single point, 10 runs (6 atoms): from 11 s (240 k-points, light settings) to 29 s (72 k-points, spin-polarised) on 4 vCPUs (AMD EPYC), summing to 3.4 min.", "r²SCAN+rVV10 single point, 8 runs (spin-polarised, light settings): from 10 s (6 atoms, 240 k-points) to 20 s (12 atoms, 120 k-points) on 16 vCPUs (AMD EPYC), summing to 2.2 min.", "r²SCAN+rVV10 relaxation, 2 runs (6 atoms): 19 s (648 k-points, 6 steps) and 20 s (280 k-points, 8 steps) on 16 vCPUs (AMD EPYC).", "r²SCAN+rVV10 single point with band energies (6 atoms, 300 k-points, bands at 427 k-points): 13 s on 16 vCPUs (AMD EPYC).", "r²SCAN+rVV10 single point with density of states (6 atoms, 144 k-points, 1,152-point k-mesh for the density of states): 10 s on 16 vCPUs (AMD EPYC).", "r²SCAN+rVV10+SOC single point with density of states (6 atoms, 144 k-points, 1,152-point k-mesh for the density of states): 25 s on 16 vCPUs (AMD EPYC).", "Together these used 72 vCPU-minutes."]}}